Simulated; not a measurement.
{"formula": "BiSb2Te4", "space_group": "R-3m", "property": "electric field gradients and quadrupole couplings", "method": {"name": "r²SCAN+rVV10", "program": "dft", "known_error": "In our tests on 74 crystals, 83 quadrupole couplings of various elements lay typically 10% from the measured ones, and within 25% four times in five, though small ones can be far off."}, "notes": ["The gradients are for atoms at rest. Vzz is the tensor's principal value of largest size. A coupling is the size of eQVzz/h, for the isotope's tabulated quadrupole moment Q (Stone, IAEA, INDC(NDS)-0833, 2021, and for Bi arXiv:2503.19488). A site's number counts its element's sites in the structure's order. The gradients are calculated with harder PAW data than usual, which can change the gradients at elements other than Bi by about a tenth.", "Spin–orbit coupling is left out, which can move the gradients at and beside Bi, Sb and Te. In our tests it moved some heavy elements' by next to nothing, and Bi's in Bi₂Se₃ by over half."], "caution": "Some of these results are doubtful; see the notes after them.", "values": {"sites": {"Bi": {"Vzz_1e21_V_per_m2": 4.07, "asymmetry": 0.0, "Vzz_axis": "along c", "isotope": "209Bi", "quadrupole_coupling_size_MHz": 41.6, "highest_NQR_line_MHz": 6.93}, "Sb": {"Vzz_1e21_V_per_m2": -6.66, "asymmetry": 0.0, "isotope": "121Sb", "quadrupole_coupling_size_MHz": 87.4, "highest_NQR_line_MHz": 26.2}, "Te1": {"Vzz_1e21_V_per_m2": -13.5, "asymmetry": 0.0}, "Te2": {"Vzz_1e21_V_per_m2": 0.38, "asymmetry": 0.0}}}, "structure": {"cell": {"a": 4.507, "c": 39.151}, "sites": [["Bi", "3a", 0, 0, 0], ["Sb", "6c", 0, 0, 0.4283], ["Te", "6c", 0, 0, 0.134], ["Te", "6c", 0, 0, 0.2875]], "relaxed_in": "r²SCAN+rVV10", "starting_structure": "a calculated one from the Alexandria database"}, "ground_state": {"method": "r²SCAN+rVV10", "program": "dft", "energy_above_hull_meV_per_atom": 78, "magnetic_order": "none"}, "notes_on_the_results": {"notes": ["At Bi, a coarser mesh of k-points changes the gradient by 10%.", "By Löwdin's projections, Bi's p orbital along the axis of Vzz holds 0.91 electrons, and the two across it 0.93 each on average. These counts move charge from anions to cations, so they compare only between sites with like neighbours, and to about 0.03 electron. In our tests an imbalance of under 0.2 electron followed the gradient poorly.", "At Sb, Te1 and Te2, a coarser mesh of k-points may change the gradient by up to a quarter, or by 0.04 × 10²¹ V/m² where it is small."]}, "run_times": {"this_property": ["r²SCAN+rVV10 single point with electric field gradients, 2 runs (7 atoms, 800 eV cutoff): 17 s (784 k-points) and 35 s (2,000 k-points) on 16 vCPUs (AMD EPYC).", "r²SCAN+rVV10 single point (7 atoms, 432 k-points): 25 s on 4 vCPUs (AMD EPYC).", "Together these used 16 vCPU-minutes."]}}